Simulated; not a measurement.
{"formula": "ZnSnP14", "space_group": "Pnma", "property": "point defect", "of": {"defect": "S on P's site", "site": ["P", "8d", 0.1434, 0.0523, 0.1242]}, "method": {"name": "r²SCAN supercell at one k-point, searched from several starting structures in PBEsol, corrected for its size, and set against HSE06's band edges", "program": "VASP 6.6.1, with our DFT code for the band edges and the permittivity, and pydefect 0.10.1 for the correction", "known_error": "Twenty donors' levels were 0.15 eV from measured ones on average, but the seven deeper than 0.1 eV were 0.4 off and the worst 1.4; formation energies were 0.5 eV off for Schottky and Frenkel pairs, nearly all in halides, and a like calculation of neutral oxygen vacancies was 0.8 eV off."}, "notes": ["The remaining notes are on the crystal's structure and ground state.", "The gap in r²SCAN is typically 20 to 30% too narrow, by our tests."], "caution": "Some of these results are doubtful; see the notes after them.", "values": {"host_band_gap_eV": 1.89, "stable_charges": [1, 0, -1], "transition_levels": [{"charges": "+1/0", "above_valence_band_eV": 1.35, "below_conduction_band_eV": 0.54}, {"charges": "0/-1", "above_valence_band_eV": 1.48, "below_conduction_band_eV": 0.41}], "formation_energy_with_fermi_level_at_valence_band_top_eV": {"+1": 0.03, "0": 1.38, "-1": 2.85}, "formation_energy_with_fermi_level_in_mid_gap_eV": 0.97, "growth_for_these_energies": {"favours_the_defect": "most", "chemical_potentials_from_elements_at_0_K_eV": {"S": -0.75, "P": 0.0}, "in_equilibrium_with": ["elemental P", "solid SnS from the Materials Project", "solid ZnS from the Materials Project"]}, "unpaired_electrons": {"+1": 0, "0": 1, "-1": 0}, "capture_of_a_carrier": {"charge_before": 0, "captures": "hole", "zero_phonon_line_eV": 1.35, "relaxation_energy_eV": 0.62, "mean_phonon_energy_meV": 17, "huang_rhys_factor": 37.6, "classical_barrier_to_nonradiative_capture_eV": 0.21, "emission_peak_if_radiative_eV": 0.72, "emission_width_at_300_K_eV": 0.43}}, "structure": {"cell": {"a": 12.928, "b": 9.809, "c": 10.717}, "sites": [["Zn", "4c", 0.1728, 0.25, -0.0061], ["Sn", "4c", 0.3252, 0.25, 0.5936], ["P", "4c", 0.0262, 0.25, 0.8453], ["P", "4c", 0.0951, 0.25, 0.3946], ["P", "4c", 0.3168, 0.25, 0.8468], ["P", "4c", 0.4516, 0.25, 0.2228], ["P", "8d", 0.0239, 0.5776, 0.8521], ["P", "8d", 0.0573, 0.0825, 0.7135], ["P", "8d", 0.0874, 0.5773, 0.4101], ["P", "8d", 0.1434, 0.0523, 0.1242], ["P", "8d", 0.1869, 0.0785, 0.3204]], "relaxed_in": "r²SCAN", "starting_structure": "a calculated one from the Materials Project"}, "ground_state": {"method": "r²SCAN", "program": "our DFT code", "energy_above_hull_meV_per_atom": 0, "magnetic_order": "none"}, "notes_on_the_results": {"notes": ["Charges from +1 to −1 were calculated, in a supercell of 64 atoms whose images lie 9.8 Å apart. There, at one mean-value k-point, away from Γ, VASP relaxed 13 defect structures with PBEsol, and then, with r²SCAN, the best at each charge that the defect held. A relaxation stops, often at its first step in the second functional, once it is predicted to gain under 4 meV more in the first or 8 meV in the second, and that gain is counted. One that runs out of steps may have up to 50 meV left. The size correction (after Kumagai and Oba) uses a static permittivity of 9 to 29 by axis. Of three sites it is on the one that is lowest at a charge of +1, by 0.31 and 0.71 eV in PBEsol. Its other charges were started only there, and on another site its levels may differ. Of the nine sites that P has, only three were calculated.", "Aligned by the mean electrostatic potential, HSE06's valence-band top lies 0.26 eV below r²SCAN's, and its conduction-band bottom 0.18 eV above r²SCAN's, whose gap is 1.45 eV with the supercell's settings. These values leave out spin–orbit coupling, which hardly changes the ground state's gap. Unless it is said below, a deep level stays put while those edges move, so its depth changes by that edge's shift.", "At a charge of +1, it has 2 P at 2.15 Å and 1 Zn at 2.55 Å, where P had 2 P at 2.19 Å and 1 Zn at 2.42 Å. At a charge of 0, with one unpaired electron and 69% of the atoms' spin on one P and one S, it has 1 P at 2.10 Å and 1 Zn at 2.36 Å, where P had 2 P at 2.19 Å and 1 Zn at 2.42 Å (of which 1 P is now 2.78 Å away). At a charge of −1, it has 1 P at 2.10 Å and 1 Zn at 2.31 Å, where P had 2 P at 2.19 Å and 1 Zn at 2.42 Å (of which 1 P is now 3.15 Å away), and lies 0.3 Å off the site, and one P atom has moved 0.7 Å away from the defect's site.", "At a charge of 0 the defect can capture a hole from the valence-band top, which frees 1.35 eV. The atoms then move, by 4.1 amu^½ Å in mass-weighted distance, and give 0.62 eV to phonons, so the emission peaks at 0.72 eV. Of that relaxation, 0.06 eV is the correction for the cell's size, mostly for the ions' polarisation beyond it. The motion and its forces are only those within the cell. By the forces that set off that motion, the phonons' mean energy is 17 meV, and so the Huang–Rhys factor is 38. That makes the band 0.24 eV wide at half its height in the cold, and 0.43 eV at 300 K. The two states' parabolas cross 0.21 eV up, which is the classical barrier to capture without light. Any error in HSE06's gap passes into these energies. Stiff modes rule the phonons' mean energy, so the Huang–Rhys factor is a lower bound. In our tests in GaN, this method's emission peaks were 0.15 to 0.9 eV too low.", "The charge 0 is stable by only 0.07 eV, which is within this method's error, so it may not be stable at all. Only the nearest neighbours are listed, so longer bonds may be left out."]}, "run_times": {"this_property": ["Our DFT code, r²SCAN single point (64 atoms, 8 k-points): 13 s on 16 vCPUs (AMD EPYC).", "Our DFT code, HSE06 single point with band energies (64 atoms, 4 k-points, bands at 1 k-point): 4.7 min on 32 vCPUs (AMD EPYC).", "Our DFT code, r²SCAN single point with band energies (64 atoms, 3×3×3 k-mesh, bands at 4 k-points): 23 s on 16 vCPUs (AMD EPYC).", "Our DFT code, r²SCAN DFPT Γ-point phonons, permittivity and Born charges with their ground state (64 atoms, 24 k-points, further k-points of its own for the field's response): 15 min on 16 vCPUs (AMD EPYC).", "Our DFT code, r²SCAN DFPT Γ-point phonons with their ground state (64 atoms, 72 k-points): 50 min on 16 vCPUs (AMD EPYC).", "pydefect, finite-size charge corrections, 14 runs: 2 to 3 s each on 4 vCPUs (AMD EPYC), summing to 41 s.", "Its runs, timed or not, include those on the perfect crystal, and any on an element, but not those behind its hull of competing phases."]}}